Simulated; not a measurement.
{"film": "amorphous Ga–Zn oxide (Ga:Zn = 5:1)", "defect": "one F in place of an O", "series": "F atoms in place of O in amorphous Ga–Zn oxide (Ga:Zn = 5:1), from site to site", "method": "Plane-wave PAW DFT in our DFT code, at the one k-point (¼, ¼, ¼) and at the film's own fixed lattice. r²SCAN found the structures, with the middle of a smooth cutoff at 330 eV in the searches and then at 540 eV. HSE06, DD-PBE0 and HISS are single points at those structures, at 510 eV. DD-PBE0 has 1/ε∞ = 0.309 of exact exchange, by the film's calculated ε∞, and HISS is a double range-separated hybrid. An even number of electrons was relaxed without spin, and then tested for a lower magnetic state in r²SCAN, but not in the hybrids. \"HSE06, relaxed\" is no single point, but has each structure converged again in HSE06. At each charge DFT relaxed starting structures about the site. Where a first round of those gave a form of the wanted sort, with an even number of electrons, a learned potential proposed more. The lowest form of that sort was taken, which needn't be the lowest in the cell. Where hops were searched, it then settled, step by step, into any lower minimum that it reaches with its charge kept, either over less than 0.2 eV or, if that minimum is no hop away, by a way no higher than its lowest hop. The film wasn't annealed about it. At +1 it's the ion F⁻ at the chosen O's site, or within 2.5 Å of it. At −1, r²SCAN searched for a form that traps two further electrons on metals, of which one lies within 4.2 Å of that site or of the ion. Where there is none, or the level (+1/−1) lies over the conduction edge, it's a shallow donor as far as this search shows, and any such trap is at most metastable. Its starts had the ion at or beside its site, so that form and level are for an ion that has had no time to diffuse away. Parting into a neutral vacancy and a distant ion is often lower, and is estimated apart, where both were calculated. That adds the vacancy's formation energy to that of the added ion that is its cell's lowest in r²SCAN, with no interaction or barrier. Charge 0 wasn't searched, since all three traps of one electron that we tested gave it to the band in a larger cell. A hop moves the defect by over 1.5 Å, or changes which anions are bonded to each other. It keeps its charge all the way, and in r²SCAN has a barrier back of at least 0.15 eV. Ways on which the charge leaves for a band weren't aimed at, and don't count. A move of under 2.5 Å counts only if the ion both loses a metal and gains one. Changing places with an O was hardly searched. A hop may only cross the void that it's in, and leaving that can take several times as much, so the lowest doesn't show how mobile it is. Its hops were aimed at places between the film's atoms. Most leave its own site vacant, though an O may move in. Those by way of a second vacancy, which may be far lower, weren't searched. A hop's barrier is r²SCAN's highest saddle over the start, with no zero-point energy or correction for images. Where it has several, those within 0.1 eV of that one were tested too, and some lower ones, as where its prefactor is large. Its rate adds the waiting time over any of them that lengthens the wait by a quarter or more in some method. An untested one may still be the slowest. A rate is along that one way, and counts no time in any minimum but the start. A hop's end may fall further. A single hop may be undone, so these aren't the activation energies of diffusion. Climbing-image nudged elastic bands (NEBs) ran towards the likeliest neighbouring minima. A saddle was sought at each hump, and any that converged was relaxed down both sides, until saddles, or NEBs with no hump, joined the two ends, or a few rounds had run. The lowest hops found are given, with each sort of end in turn. Rates are from harmonic transition-state theory with quantum modes and no thermal expansion, times Skodje and Truhlar's tunnelling factor for a parabolic barrier. A prefactor is one saddle's rate divided by exp(−barrier/kT), so it includes the zero-point energy, which the barrier leaves out. Every method's rate has r²SCAN's prefactor, in which any other mode within 15 cm⁻¹ of zero counts as 15. The modes are the whole cell's, at the lower cutoff. Structures and charges are r²SCAN's. A way that was still unjoined after a few rounds of NEBs was dropped, unless those put it under every joined hop, in which case more were run. In, Ga and Zn count as bonded to O, F or N within 2.65, 2.35 and 2.5 Å, and to Cl within 0.35 more. Two anions are bonded within 2.1 Å, or 2.3 with Cl. A metal's count of O leaves out an added O₂. Its bond to O is broken or made if it passes that length by 0.15 Å on both sides.", "film's_making": "The film is modelled by 8 cubic, periodic and stoichiometric cells of 174 atoms, with no surface and no hydrogen of their own. A learned potential cooled each from a melt, at 10 K/ps from 1,900 to 700 K, at no pressure. r²SCAN relaxed the cells to zero pressure, though a cube keeps a shear stress of about 1 GPa, and aged them: it put a vacancy (neutral, and +2) or a proton at each O, or a hydride beside each metal atom, relaxed, undid that and relaxed again, and kept any form that was over 0.04 eV lower with no O–O or metal–metal bond. A wider search can still find lower ones. A sputtered or ALD film isn't made so, and its structure may differ.", "known_errors": "At 14 sites of seven such defects in two compositions, r²SCAN's search was repeated with about twice the starts and paths. Two, of F and Cl in an O's place, found lower starts and hadn't ended. Of the others' 14 lowest barriers, eight stayed within 0.05 eV, and six fell, by 3 to 23%, so a lower hop is often missed. Converged again in cells four times as large, in r²SCAN at the lower cutoff, 13 barriers moved by 0.06 eV (root mean square; 4% of their mean), and one of them by about 20%. Another, which moves 26 atoms, didn't converge there. At the same structures, 94 r²SCAN barriers, none of them O₂'s, differed in VASP by 0.05 eV (root mean square; 4% of their mean), and the oxide ion's by 9%. Against the RPA at the same structures, 131 barriers of F, Cl, N₂ and the oxide ion differed by 8% in r²SCAN, 4% in HSE06, 5% in DD-PBE0 and 14% in HISS (root mean squares, over their mean of 1.3 eV). These defects' prefactors weren't tested, and nor was the harmonic approximation.", "lab_check": "We know of no measured barrier or rate that is surely this defect's, so these values are unchecked.", "cell": {"atoms": "Ga60 Zn12 O102", "side_Å": 12.8, "film's_density_g/cm³": 5.2}, "site": "cell 8, site 161 (Ga2Zn), an O that was chosen at random, apart from its cell's others", "charges": [{"charge": "+1", "start": {"it_is": "a fluoride ion", "its_anions": [{"atom": "F", "its_metals_(and_how_many_O_each_has)": "Ga at 1.97 Å (4 O), Zn at 1.99 Å (3 O)", "Bader_charge_e": -0.78}]}, "search": "36 relaxations at neighbouring places, 38 NEBs and 47 saddles, some of which may be the same", "hops": [{"hop": "F moves to another place", "its_move_Å": 1.87, "its_metals": {"kept": "Zn", "lost": "Ga", "gained": "Ga"}, "from_its_site_at_the_start_and_the_end_Å": [0.9, 2.7], "an_O_ends_within_1_Å_of_where_it_was": false, "saddles_on_the_way": 1, "film's_change": {"furthest_move": "F by 1.87 Å", "move_over_0.5_Å": "1 F, 2 O and 1 Zn", "bonds_broken": "2 Ga–O", "bonds_made": "1 Zn–O"}, "saddle": {"its_unstable_mode_moves_most": "F", "its_anions": [{"atom": "F", "its_metals_(and_how_many_O_each_has)": "Zn at 1.92 Å (3 O), Ga at 2.17 Å (4 O)", "Bader_charge_e": -0.79}], "atoms_within_3.5_Å_of_the_moving_F_xyz": "F 0.00 0.00 0.00; Zn -0.81 -0.88 -1.50; Ga 2.01 0.71 0.40; O 2.35 -0.41 -1.02; O 1.20 2.34 0.19; Ga 1.80 -2.08 -0.60; O 1.78 0.14 2.19; O -0.28 -2.23 1.78; O -0.04 -2.73 -0.89; O -1.54 2.07 1.59; Ga -0.59 2.99 0.21; Ga 1.40 -1.70 2.28; O -2.60 -0.20 -1.82; O -0.03 -0.32 -3.26; O -2.76 -0.80 1.89", "imaginary_wavenumber_cm⁻¹": 83}, "end": {"it_is": "a fluoride ion", "its_anions": [{"atom": "F", "its_metals_(and_how_many_O_each_has)": "Zn at 1.96 Å (4 O), Ga at 2.00 Å (4 O)", "Bader_charge_e": -0.8}]}, "end_over_the_start_eV": {"r²SCAN": -0.25, "HSE06": -0.25, "DD-PBE0": -0.27, "HISS": -0.32, "HSE06, relaxed": -0.25}, "barrier_eV": {"r²SCAN": 0.23, "HSE06": 0.27, "DD-PBE0": 0.3, "HISS": 0.35, "HSE06, relaxed": 0.26}, "barrier's_range_across_methods": {"eV": 0.12, "percent_of_their_mean": 42}, "zero-point_change_eV": -0.03, "rates": {"100 °C": {"prefactor_THz": 13.0, "log10_of_the_rate_per_second": {"r²SCAN": 10.1, "HSE06": 9.5, "DD-PBE0": 9.0, "HISS": 8.5, "HSE06, relaxed": 9.6}, "range_in_decades": 1.6}, "250 °C": {"prefactor_THz": 12.0, "log10_of_the_rate_per_second": {"r²SCAN": 10.9, "HSE06": 10.5, "DD-PBE0": 10.1, "HISS": 9.7, "HSE06, relaxed": 10.5}, "range_in_decades": 1.1}, "400 °C": {"prefactor_THz": 11.0, "log10_of_the_rate_per_second": {"r²SCAN": 11.3, "HSE06": 11.0, "DD-PBE0": 10.8, "HISS": 10.5, "HSE06, relaxed": 11.1}, "range_in_decades": 0.9}}}], "barriers_of_the_other_hops_that_were_found,_in_r²SCAN_at_the_lower_cutoff_eV": [0.97, 2.25, 2.29, 2.51], "notes": ["While its hops were searched, it settled 0.06 eV under the first search's lowest form, in r²SCAN, and they start from there.", "r²SCAN's search also met a minimum 0.77 eV under the start, with the defect 3.4 Å away and 4 of the atoms moved by over 0.5 Å."]}], "note_on_the_runs": "A run of rough relaxations has up to four, with the time of all and the steps of the longest.", "run_times": ["rough r²SCAN relaxations of a search, in our DFT code, 10 runs (174 atoms): 339 to 939 s each on 4 vCPUs (AMD EPYC).", "rough r²SCAN bands, with their saddles and descents, in our DFT code, 38 runs (174 atoms): 213 to 4,063 s each on 4 vCPUs (AMD EPYC, AMD EPYC 9755, Intel Xeon).", "r²SCAN saddle search and single point, in our DFT code (174 atoms): 206 s on 8 vCPUs (AMD EPYC).", "single points in HSE06, DD-PBE0, HISS, with the search for lower states, in our DFT code, 2 runs (174 atoms): 43 to 88 s each on one H100.", "HSE06 saddle search and single point, in our DFT code (174 atoms): 50 s on one H100.", "r²SCAN relaxation and single point, in our DFT code (174 atoms): 258 s on 8 vCPUs (Intel Xeon).", "HSE06 relaxation and single point, in our DFT code (174 atoms): 42 s on one H100.", "the whole cell's rough r²SCAN force constants, by finite differences, in our DFT code, 2 runs (174 atoms): 240 to 265 s each on one H100."]}